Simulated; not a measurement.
{"material": "amorphous Hf₅₆Sc₄₄ oxide", "nominal_atomic_percent": {"Hf": 20.14, "O": 64.03, "Sc": 15.83}, "how_its_cells_were_made": "The learned potential PET-MAD-S 1.6 cooled 6 melts of about 101 atoms (starting temperature 3900 to 4500 K) at 86 to 300 K/ps, with its pressure corrected to DFT's, to 45% of their starting temperature, and then to 300 K in a few ps. VASP, in r²SCAN+rVV10 without spin, then relaxed each glass's atoms and volume at 0 K. Springs kept the hot anions from pairing. So fast a quench leaves more disorder than a real glass has, and the composition may really crystallise or unmix.", "cell": "Number 2 of 6. One cell's values scatter about the glass's.", "atoms_in_the_cell": {"Hf": 20, "O": 64, "Sc": 16}, "structure": {"method": "A learned potential's quench, last relaxed in r²SCAN+rVV10 by our DFT code.", "cubic_cell_side_angstrom": 10.722, "positions_angstrom": {"Hf": [[1.78, 8.01, 0.7], [3.83, 0.38, 1.5], [10.05, 3.67, 5.98], [4.28, 5.93, 2.9], [0.49, 1.94, 2.44], [1.25, 1.14, 5.95], [2.07, 4.91, 0.42], [6.69, 2.99, 1.51], [7.6, 9.07, 5.47], [9.27, 0.12, 0.44], [7.7, 7.66, 1.79], [10.12, 9.43, 3.23], [10.72, 6.28, 8.57], [3.67, 10.2, 8.32], [3.78, 2.97, 3.47], [4.82, 8.17, 0.13], [7.21, 8.52, 8.78], [7.83, 5.94, 6.82], [2.55, 4.36, 6.29], [0.57, 1.62, 9.14]], "O": [[5.58, 10.0, 1.16], [8.16, 9.72, 7.32], [5.62, 2.8, 10.5], [0.91, 2.94, 7.07], [7.15, 5.4, 8.76], [8.01, 4.32, 0.72], [4.62, 0.72, 7.01], [5.88, 6.24, 4.44], [5.49, 9.63, 9.19], [7.03, 0.43, 5.35], [8.94, 6.41, 2.67], [3.89, 0.78, 10.21], [0.85, 8.01, 7.78], [10.65, 10.34, 9.62], [1.79, 3.06, 10.03], [10.57, 2.18, 4.57], [0.77, 6.4, 1.45], [9.17, 9.0, 1.36], [6.59, 7.6, 6.98], [9.61, 0.62, 2.57], [10.4, 0.55, 7.15], [2.65, 2.4, 5.14], [5.33, 2.56, 4.87], [6.96, 7.8, 10.63], [3.41, 9.03, 1.67], [7.68, 1.36, 0.76], [0.52, 7.96, 4.01], [7.74, 2.85, 3.3], [7.4, 8.85, 3.33], [8.89, 7.42, 5.67], [3.33, 6.7, 1.05], [8.62, 4.95, 5.1], [3.52, 4.79, 4.52], [1.56, 6.62, 9.87], [3.74, 4.75, 9.98], [7.97, 10.27, 9.69], [3.1, 4.35, 2.05], [5.56, 9.13, 5.12], [1.03, 9.52, 1.93], [0.66, 4.95, 5.15], [10.16, 5.05, 10.12], [0.39, 3.8, 1.95], [5.56, 4.31, 2.71], [1.16, 10.54, 4.45], [9.05, 7.55, 8.55], [4.78, 7.08, 9.18], [5.63, 7.28, 1.93], [9.25, 10.1, 4.86], [9.46, 4.91, 7.59], [2.08, 0.7, 7.93], [2.94, 8.82, 9.83], [5.04, 1.79, 2.25], [1.54, 5.49, 7.59], [3.68, 7.63, 3.96], [4.04, 3.44, 7.66], [9.41, 2.28, 8.97], [0.11, 1.47, 0.51], [8.4, 2.45, 6.15], [3.89, 5.95, 6.95], [6.37, 4.53, 6.53], [3.93, 10.47, 3.6], [6.72, 1.78, 8.39], [2.45, 1.68, 2.36], [3.53, 8.71, 7.02]], "Sc": [[5.07, 0.43, 5.15], [10.12, 6.38, 4.44], [3.76, 2.8, 9.58], [5.71, 2.6, 6.88], [8.47, 4.06, 9.49], [4.77, 7.34, 5.77], [2.27, 9.1, 3.62], [9.83, 5.12, 1.37], [8.39, 1.06, 7.61], [10.19, 9.34, 7.93], [6.69, 4.28, 4.46], [2.77, 7.21, 8.22], [5.12, 5.26, 8.52], [5.25, 8.93, 3.12], [8.54, 1.35, 4.37], [6.26, 0.73, 10.12]]}}, "density": {"method": "The volume that VASP's r²SCAN+rVV10 gave after the learned potential's quench.", "known_error": "It was 4% from the measured density (root mean square) in 45 oxide glasses and dense films.", "g_per_cm3": 7.16}, "thermal_conductivity": {"method": "Calculated by the harmonic theory of Allen and Feldman, in r²SCAN+rVV10 without spin, by our plane-wave PAW DFT code. That relaxed the cell's atoms again at its volume, to 0.003 eV/Å, and found its force constants by perturbation theory, at 500 eV and Γ. They were interpolated to 4×4×4 wavevectors, with the long-ranged forces of the Born charges. A mode's diffusivity sums its couplings to the others by the heat flux, and we gave that sum's delta function a Gaussian's standard deviation of 1.2 meV, which is four spacings of the lower half of the modes. The modes have Bose–Einstein statistics, and the structure is frozen at every temperature. Anharmonicity, the long free paths of sound waves, any electrons' heat and a film's interfaces are left out.", "known_error": "It usually reads low, and it failed its check on films. For about 55 bulk oxide glasses at room temperature, it gave a median 0.8 of the measured value, and 0.65 to 1.1 for eight in ten. About a quarter of those were measured as diffusivities, which we multiplied by our own heat capacities. For 19 oxide and nitride films the median was 0.8 too, but that range was 0.5 to 1.6, and it predicted the changes between one laboratory's films no better than assuming none. In–Zn and In–Ga–Zn oxides read 0.45 to 0.75, and no oxide of Hf or Zr could be checked. Other temperatures are nearly unchecked, and the cold values can be much lower still, as Si₃N₄'s was at 100 K.", "at_300_k_w_per_m_k": 0.959, "along_x_y_and_z_at_300_k_w_per_m_k": [0.935, 0.982, 0.96], "by_temperature_w_per_m_k": {"100 K": 0.445, "150 K": 0.641, "200 K": 0.785, "250 K": 0.887, "300 K": 0.959, "400 K": 1.05, "500 K": 1.1, "600 K": 1.13}}, "dielectric_response": {"method": "Perturbation theory in r²SCAN+rVV10 by our DFT code, on a shifted 2×2×2 mesh, with the ions' part from the harmonic modes at Γ. One soft mode can dominate that part in a cell.", "known_error": "These weren't themselves checked against measurements. In 356 oxide cells both constants were a median 2% above those of a method in VASP, whose static constant erred by about 25% against measured oxides. That one was 1.6 to 1.8 times too high for five of nine films with much La or Zr, and only 0.4 to 0.6 of the four highest measured constants, those of Nb₂O₅, SrTa₂O₆, LaLuO₃ and a bismuth borate.", "electronic_dielectric_constant": 4.36, "static_dielectric_constant": 19.3, "mean_born_charges_e": {"Hf": 5.02, "O": -2.5, "Sc": 3.74}}, "notes_on_the_results": {"remarks": ["2 of the 6 melts showed Bragg peaks at first, and ended amorphous only when cooled again, faster."]}, "run_times": ["r²SCAN+rVV10 relaxation, perturbation theory with a field and Allen–Feldman sums in our DFT code (100 atoms): 745 s on 16 vCPUs (AMD EPYC)."]}